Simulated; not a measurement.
{"formula": "ZrC", "space_group": "Fm-3m", "property": "the thermal expansion, the Grüneisen parameter, and the volume and bulk modulus when warm", "method": {"name": "quasi-harmonic phonons, starting from the crystal as relaxed in r²SCAN", "program": "The DFT code; the learned potential PET-OMAD; the learned potential PET-MAD; the learned potential PET-OMat", "settings": {"functional": "r2SCAN", "axes": false}, "run_in": "r²SCAN", "by_quantity": ["bulk modulus: r²SCAN, Reuss's bound at 300 K", "Grüneisen parameter, linear thermal expansion: r²SCAN, quasi-harmonic to first order, at 300 K", "heat capacity: r²SCAN, quasi-harmonic to first order, at constant pressure, with the electrons' part, if any, at 300 K", "mean linear thermal expansion: r²SCAN, quasi-harmonic to first order"], "in_general": "Phonons at a few wavevectors are calculated with the crystal pulled and pushed, after relaxing it in the chosen functional. Grüneisen's relation gives the expansion, at the volume of 0 K. Further anharmonicity and magnetic disorder are left out. For 50 simple crystals at 300 K, PBEsol and r²SCAN were typically 5–10% off measurement, and one time in ten a quarter off (Adachi, 2009; Corruccini and Gniewek, 1961; others). The DFT code gives the forces and stresses. Our own scripts take the compliance and the phonons by finite differences, and sum over the modes. Learned potentials, on structures that they relaxed, usually guide the choice of wavevectors and swelling.", "caveats": ["Learned potentials only chose its wavevectors and screened its stability.", "This first-order formula was chosen here over the full quasi-harmonic one because it matched measured expansions better, and this crystal may have been among those compared."]}, "structure": {"cell": {"a": 4.711}, "sites": [["Zr", "4a", 0, 0, 0], ["C", "4b", 0.5, 0.5, 0.5]], "relaxed_in": "r²SCAN", "starting_structure": "a measured one from the Crystallography Open Database"}, "values": {"mean_linear_thermal_expansion_at_300_K_by_r²SCAN_in_10⁻⁶/K": 5.8, "mean_linear_thermal_expansion_from_300_to_1000_K_by_r²SCAN_in_10⁻⁶/K": 6.9, "mean_Grüneisen_parameter_at_300_K_by_r²SCAN": 1.65, "thermal_pressure_coefficient_at_300_K_by_r²SCAN_in_MPa/K": 3.96, "Reuss_bulk_modulus_at_300_K_by_r²SCAN_in_GPa": "223.7 (and 230.1 at 0 K without vibrations)", "heat_capacity_at_constant_pressure_at_300_K_by_r²SCAN_in_J/(K·mol_of_atoms)": 19.2, "volume_at_300_K_with_vibrations_by_r²SCAN_in_Å³_per_atom": "13.18 (and 13.07 without them)", "mean_linear_thermal_expansion_at_300_K_in_the_full_quasi-harmonic_approximation_by_r²SCAN_in_10⁻⁶/K": 6.0, "share_of_the_positive_part_of_the_expansion_at_300_K_that_modes_with_a_negative_Grüneisen_parameter_cancel_by_r²SCAN_in_%": 0}, "notes_on_the_results": {"notes": ["Thermal expansion, quasi-harmonic to first order, in the DFT code with r²SCAN. The phonons are frozen waves at 5 special wavevectors, in supercells of up to 8 atoms, with the crystal pulled and pushed by up to 0.8%. The wavevectors were chosen by the learned potentials PET-OMAD and PET-MAD, which give 6.0 and 5.3 × 10⁻⁶/K for the mean coefficient, on structures that the potentials relaxed and DFT didn't. In our tests such a set typically missed a denser one's mean coefficient by 1%, and one time in ten by 4%.", "At 300 K the mean linear coefficient is 5.8 × 10⁻⁶/K. The mean coefficient is 2.2 at 100 K, 4.6 at 200 K, 6.5 at 400 K, 6.8 at 500 K, 7.1 at 700 K, 7.3 at 1000 K and 7.4 at 1300 K, and averages 6.9 from 300 to 1000 K. The modes and the stiffness are kept as at 0 K, so a real crystal's coefficient usually rises further when hot.", "At 300 K the coefficient is the mean Grüneisen parameter, 1.65, times the heat capacity, 2.40 J/(K cm³), over three times the bulk modulus, 225.9 GPa by Reuss's bound, all at the volume that zero-point motion gives at 0 K. The first two multiply to the thermal pressure coefficient, by which the pressure rises at fixed volume: 3.96 MPa/K. The full quasi-harmonic approximation, which lets the crystal soften as it swells and here, as a simplification, takes each frequency as a straight line in the strain, gives 6.0 × 10⁻⁶/K, which is no surer.", "The lower half of the modes, at 212 cm⁻¹ on average and with 99% of their kinetic energy on Zr, have a Grüneisen parameter of 1.79, and add 3.8 × 10⁻⁶/K to the mean coefficient. For the upper half (529 cm⁻¹, 99% on C) those are 1.46 and 2.0. In our test, a finer set of wavevectors typically moved such a parameter by under 0.1, but by up to 0.4, and a frequency by up to 6%. No mode at these wavevectors has a negative Grüneisen parameter.", "Zero-point motion changes the static crystal's volume by +0.56%, and warming to 300 K by a further +0.29%, which makes 13.18 Å³ per atom. That takes the bulk modulus from the static crystal's 230.1 GPa to 223.7. The heat capacity at 300 K is 19.0 J/(K·mol of atoms) at constant volume, and 19.2 at constant pressure. Of each, 0.1 is the electrons'.", "The calculated modes' frequencies follow, in cm⁻¹ at the volume of 0 K, with each one's Grüneisen parameter under an even pressure in brackets. At q = (1/4, 1/4, 1/4), which stands for 12.5% of the zone: 2 × 133 (2.04), 225 (1.22), 2 × 458 (1.78), 593 (1.25). At q = (1/2, 0, 0), which stands for 12.5% of the zone: 2 × 152 (1.02), 212 (2.24), 2 × 420 (2.00), 597 (1.16). At q = (3/4, 1/4, 1/4), which stands for 37.5% of the zone: 191 (2.11), 214 (1.98), 279 (1.55), 481 (1.53), 535 (1.34), 599 (1.18). At q = (1/2, 1/2, 0), which stands for 25.0% of the zone: 171 (2.62), 201 (1.40), 280 (1.45), 487 (1.59), 527 (1.41), 633 (1.17). At W, which stands for 12.5% of the zone: 2 × 238 (1.91), 246 (1.56), 2 × 515 (1.33), 589 (1.26). Here q is in the reciprocal axes of the conventional cell.", "In DFT the crystal is stable at the wavevectors that were calculated, near the volume that zero-point motion gives it, and hasn't been tested elsewhere. The electrons are smeared by 0.25 eV, which can hide an instability that comes from states near the Fermi level. The crystal is stable throughout the zone in the learned potentials PET-OMAD, PET-MAD and PET-OMat, on structures that the potentials relaxed and DFT didn't. Left out are defects, melting and other changes of phase, and any anharmonicity beyond the modes' shift with strain."], "on_the_method": {"caveats": ["The wavevectors were chosen by the learned potentials PET-OMAD and PET-MAD, which give 6.0 and 5.3 × 10⁻⁶/K for the mean coefficient, on structures that the potentials relaxed and DFT didn't. In our tests such a set typically missed a denser one's mean coefficient by 1%, and one time in ten by 4%.", "For the upper half (529 cm⁻¹, 99% on C) those are 1.46 and 2.0. In our test, a finer set of wavevectors typically moved such a parameter by under 0.1, but by up to 0.4, and a frequency by up to 6%."]}}, "run_times": {"this_calculation": ["The learned potential PET-OMAD, relaxation, and quasi-harmonic phonons in supercells (2-atom unit cell): 30 s on 4 vCPUs (AMD EPYC).", "The learned potential PET-MAD, relaxation, and quasi-harmonic phonons in supercells (2-atom unit cell): 34 s on 4 vCPUs (AMD EPYC).", "The learned potential PET-OMat, relaxation, and quasi-harmonic phonons in supercells (2-atom unit cell): 29 s on 4 vCPUs (AMD EPYC).", "r²SCAN single point, 18 runs: from 2 s (2 atoms, 20×20×20 k-mesh) to 36 s (8 atoms, 294 k-points) on 4 vCPUs (Intel Xeon), summing to 5.4 min.", "Together these used 28 vCPU-minutes."]}}